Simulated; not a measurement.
{"reaction": "[Zn(vinyl)2]2 → 2 Zn(vinyl)2", "what": "Splitting the dimer of divinylzinc, in the gas", "ligands": {"vinyl": "vinyl"}, "about": "Each species is calculated as one uncharged molecule in vacuum, in its lowest form found, whatever its form in a real solid, liquid or vapour. Molecules are chosen to fill series, and some have never been made.", "series": ["Splitting the dimer of Zn(vinyl)Z, in the gas", "Splitting the dimer of ZnZ2, in the gas"], "method": {"program": "The DFT code, in Gaussian basis sets, with all electrons and scalar relativity (X2C).", "structures": "Shapes, conformers and spins were searched with the learned potential OrbMol-v2. The lowest few of each spin were then relaxed in PBE0-D3(BJ), which also gave the harmonic vibrations. That used x2c-TZVPPall on C and H, and the energies' basis on other atoms.", "energies": "Single points on those structures, each with a search for lower electronic states, in x2c-TZVPPall (quadruple zeta from K on) with added diffuse functions, and with no counterpoise correction. Open shells are unrestricted, and so is a singlet where that lowers it. Each species has the spin that is lowest in ωB97M-V, which is the main method. ωB97M(2) is a double hybrid.", "CCSD(T)": "On restricted Hartree–Fock orbitals, in x2c-TZVPPall, plus MP2's change on going to x2c-QZVPPall with added diffuse functions. Hf to Hg instead have cc-pwCVTZ-PP and cc-pwCVQZ-PP, with core potentials. The valence is correlated, with any shells just under it, and the rest is frozen. It isn't extrapolated to a complete basis.", "thermal_terms": "An ideal gas at 1 bar, of rigid rotors with PBE0-D3(BJ)'s unscaled harmonic vibrations. The entropy of modes under about 100 cm⁻¹ is damped by Grimme's formula. Only one conformer counts, so entropies and free energies of floppy molecules are rough. All the methods share these terms, and the spin–orbit shift.", "charges_and_bond_orders": "Intrinsic charges and spin populations come from the DFT code's own form of intrinsic atomic orbitals, and bond orders are Wiberg–Mayer indices in similar orbitals.", "spin_orbit_coupling": "Only degenerate radicals' first-order lowering is counted, from their PBE0 orbitals, or for a free atom from the DFT code's built-in PBE atom."}, "check_against_measurements": "This reaction counts as unchecked, as the check had too few cases like it. On 20 measured enthalpies of splitting dimers (halides of Li, Na, K, Al, Ga, In, Sn and Fe, and Al2Me6), ωB97M-V is off by a mean of 5 kJ/mol (3.1%), and passes the marks that were set beforehand.", "check_of_the_search": "Of 139 random reactions that were searched again, with 2.5 times the effort and other random starts, 0 of 263 species and 2 of 32 saddles came out over 4 kJ/mol lower. The largest fall in a barrier was 41 kJ/mol (13%). The reaction enthalpies moved by a mean of 0.1 kJ/mol (0.04%). That leaves out 1 whose repeat hadn't ended.", "products_less_reactants": {"enthalpy_at_298_K_kJ_per_mol": {"ωB97M-V": 43.8, "PBE0-D3(BJ)": 45.2, "r²SCAN-D4": 47.9, "ωB97M(2)": 45.5, "CCSD(T)": 51.1}, "agreement": "The 5 values agree on its sign. They span 7 kJ/mol, or 17% of ωB97M-V's.", "its_parts_kJ_per_mol": {"ωB97M-V electronic energy": 48.5, "spin–orbit shift": 0.0, "PBE0-D3(BJ) zero-point energy": -3.8, "heating to 298 K": -0.9}, "PBE0-D3(BJ)_entropy_at_298_K_J_per_mol_K": 182, "ωB97M-V_Gibbs_energy_at_1_bar_kJ_per_mol": {"298 K": -11, "500 K": -49, "700 K": -87}, "D3(BJ)_dispersion's_part_of_PBE0's_value_kJ_per_mol": 25.1}, "ceilings_on_the_rate": {"method": "A rough ceiling, as no path was searched: the equilibrium constant, times the rate at which the two products would rejoin if every collision of hard spheres 5 Å across did so, and at most kT/h. A barrier to rejoining, a change of spin or the need to line up makes the real rate lower, perhaps by powers of ten. It's the forward rate alone, in the high-pressure limit, so a small molecule at a reactor's pressure can be far slower, and a surface far faster. The rates aren't checked against measurements, and an error of 10 kJ/mol changes one 8-fold at 300 °C. The methods share their entropies, whose error can be tenfold too, and isn't in the spread.", "200 °C": "In every method it's at the cap that kT/h sets, 10^13.0 per s, so the energies don't limit it.", "300 °C": "In every method it's at the cap that kT/h sets, 10^13.1 per s, so the energies don't limit it.", "400 °C": "In every method it's at the cap that kT/h sets, 10^13.1 per s, so the energies don't limit it."}, "species": [{"species": "[Zn(vinyl)2]2", "name": "divinylzinc dimer", "formula": "C8H12Zn2", "spin": "singlet", "starts_relaxed": {"by the learned potential": 72, "by DFT, until clearly higher": 5}, "in_PBE0-D3(BJ)": {"bonds_to_the_centre": [{"ligand": "vinyl", "count": 2, "distances_Å": {"Zn–C": 1.919}, "bond_order": 0.54, "relaxed_force_constant_N_per_m": 236, "ligand's_intrinsic_charge_e": -0.6}, {"ligand": "vinyl", "count": 2, "distances_Å": {"Zn–C": 1.953}, "bond_order": 0.46, "relaxed_force_constant_N_per_m": 192, "ligand's_intrinsic_charge_e": -0.64}], "angles_degrees": {"C–Zn–C": [162]}, "distance_between_the_centres_Å": 3.006, "bond_order_between_the_centres": 0.0, "centre's_charge_e": {"intrinsic": 1.24, "Bader": 0.88}, "dipole_moment_D": 0.92, "highest_filled_level_eV": -7.31, "orbital_gap_eV": 5.57, "zero_point_energy_kJ_per_mol": 440.1, "entropy_at_298_K_J_per_mol_K": 521, "strongest_harmonic_infrared_bands_[cm⁻¹,km/mol]": [[493, 68], [577, 93], [989, 64], [1002, 94], [3099, 66]], "atoms_Å": "Zn 0.000 0.000 0.000; C 1.386 -1.975 -1.595; C 0.888 -0.740 -1.532; H 1.326 -2.667 -0.761; H 1.883 -2.359 -2.484; H 1.010 -0.133 -2.430; C -0.438 -2.367 1.511; C 0.601 -1.641 1.942; H -0.320 -3.325 1.009; H -1.470 -2.050 1.648; H 1.580 -2.081 1.748; Zn 0.482 0.018 2.967; C 0.148 2.513 4.393; C 0.813 1.362 4.296; H 0.366 3.250 5.164; H -0.650 2.781 3.706; H 1.596 1.202 5.039; C -2.003 0.912 1.950; C -0.961 1.233 1.172; H -2.554 1.649 2.530; H -2.373 -0.107 2.039; H -0.700 2.292 1.167"}}, {"species": "Zn(vinyl)2", "name": "divinylzinc", "formula": "C4H6Zn", "spin": "singlet", "starts_relaxed": {"by the learned potential": 32, "by DFT, until clearly higher": 2}, "in_PBE0-D3(BJ)": {"bonds_to_the_centre": [{"ligand": "vinyl", "count": 2, "distances_Å": {"Zn–C": 1.91}, "bond_order": 0.53, "relaxed_force_constant_N_per_m": 245, "ligand's_intrinsic_charge_e": -0.6}], "angles_degrees": {"C–Zn–C": [179]}, "centre's_charge_e": {"intrinsic": 1.2, "Bader": 0.86}, "dipole_moment_D": 0.1, "highest_filled_level_eV": -7.41, "orbital_gap_eV": 6.66, "zero_point_energy_kJ_per_mol": 218.1, "entropy_at_298_K_J_per_mol_K": 352, "strongest_harmonic_infrared_bands_[cm⁻¹,km/mol]": [[609, 58], [994, 75], [3102, 47], [3118, 49], [3184, 39]], "atoms_Å": "Zn 0.000 0.000 0.000; C -2.267 -1.737 0.311; C -1.031 -1.439 0.717; H -2.835 -2.562 0.734; H -2.780 -1.174 -0.464; H -0.618 -2.074 1.501; C 1.721 1.324 -1.881; C 1.018 1.431 -0.752; H 1.765 0.405 -2.459; H 2.293 2.154 -2.291; H 1.048 2.402 -0.259"}}], "notes_on_the_results": {"remarks": ["The lowest dimer found is a loose pair, with no bonded bridge."]}, "run_times": ["search over shapes, conformers and spins, with the learned potential OrbMol-v2, 2 runs (11 to 22 atoms): 58 to 492 s each on 4 vCPUs (AMD EPYC).", "PBE0-D3(BJ) relaxations and vibrations, in the DFT code (22 atoms): 991 s on 8 vCPUs (AMD EPYC).", "single points in four functionals, with PBE0's charges and bond orders, in the DFT code (22 atoms): 250 s on 8 vCPUs (AMD EPYC).", "PBE0-D3(BJ) relaxations and vibrations, in the DFT code (11 atoms): 212 s on 4 vCPUs (AMD EPYC).", "single points in four functionals, with PBE0's charges and bond orders, in the DFT code (11 atoms): 82 s on 4 vCPUs (AMD EPYC).", "CCSD(T) in a triple-zeta basis, and MP2 in a quadruple-zeta one, in the DFT code (22 atoms): 45 s on one H200.", "CCSD(T) in a triple-zeta basis, and MP2 in a quadruple-zeta one, in the DFT code (11 atoms): 55 s on 16 vCPUs (AMD EPYC)."]}